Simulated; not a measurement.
{"material": "amorphous Hf₀.₇Ta₀.₃O₂.₁₅ on SiGe₃", "family": "amorphous insulators on silicon, germanium and other cubic channels", "design": {"channel": "SiGe3", "host": "Hf", "guest": "Ta", "share": 0.3, "nitrogen": 0}, "what": "one cell of amorphous Hf₀.₇Ta₀.₃O₂.₁₅", "formula": "Hf23Ta10O71", "method": "Quenched from the melt with the learned potential PET-MAD, which also gave the vibrations, and relaxed with its cell in r²SCAN (our DFT code). The gap with vibrations is from one snapshot, so its difference from the gap at rest is noisy. A gap is at Γ. It passes over one filled level for every 20 anions, and up to as many empty ones that are spread over fewer than ten atoms. The optical permittivity is from r²SCAN in VASP.", "check_against_measurements": {"summary": "This method failed its check, against internal photoemission from one group on 12 channels and photoemission from seven groups on silicon. Between channels, a change in the insulator's conduction edge over the channel's valence edge was 0.68 eV off (root mean square), where 0.5 was allowed and predicting no change gives 0.70. A change of insulator was 0.69 eV off for electrons, against 0.64, and 0.87 for holes, against 0.92. Without silica, both were about twice as far off as predicting no change. Against internal photoemission, the conduction edges of insulators other than silica lay 0.5 eV too low on silicon, on average, and 0.5 eV too high on germanium. Barriers for holes were 0.7 eV too high on average, and Al₂O₃'s and HfO₂'s on silicon 0.9 to 2.3 eV too high. Nine of the alloy channels weren't compared, SiGe among them. The channel's gap, which the barrier for electrons subtracts, is unchecked, as are the density, the permittivity and the bonds.", "properties": {}}, "caveats": ["By our own rule, a cell is partly crystallised if its cations' strongest Bragg peak is over half a perfect crystal's. Glassy ones have 0.15 to 0.4 of it, and some lie between.", "The hybrid's gaps of these glasses can miss those of real films by about 2 eV either way. Silica's is 9.9 eV against a measured 8.9 (Afanas'ev and Stesmans, 2000)."], "quench_ps": 13.8, "partly_crystallised": false, "density_g_cm3": 8.446, "optical_permittivity_zz": 4.211, "gap_ev": {"r2scan": 4.407, "hse06": 5.514, "dielectric_dependent_pbe0": 6.166, "dielectric_dependent_pbe0_with_vibrations": 5.679}, "cations": {"Hf": {"anions_around": 6.478, "median_bond_angstrom": 2.12}, "Ta": {"anions_around": 5.8, "median_bond_angstrom": 1.954}}, "largest_force_left_ev_angstrom": 0.041, "structure_from_learned_potential": {"lattice_angstrom": [[11.206, 0.0, 0.0], [0.0, 11.206, 0.0], [0.0, 0.0, 11.206]], "sites_fractional": [["O", 0.7983, 0.7379, 0.9449], ["Hf", 0.77, 0.164, 0.1924], ["Hf", 0.5496, 0.3131, 0.0437], ["Hf", 0.7151, 0.383, 0.5525], ["O", 0.2085, 0.2535, 0.7931], ["O", 0.8391, 0.7904, 0.2374], ["O", 0.1707, 0.7359, 0.6285], ["Hf", 0.7323, 0.8517, 0.0854], ["Hf", 0.259, 0.3005, 0.9793], ["Ta", 0.2809, 0.7658, 0.2997], ["O", 0.4263, 0.3765, 0.7549], ["O", 0.4738, 0.4805, 0.2788], ["Hf", 0.8713, 0.0613, 0.582], ["Ta", 0.3316, 0.7223, 0.5902], ["O", 0.8053, 0.5268, 0.0838], ["O", 0.6937, 0.3377, 0.1485], ["O", 0.1095, 0.8395, 0.3064], ["O", 0.0847, 0.4923, 0.682], ["Hf", 0.5205, 0.2191, 0.7716], ["O", 0.6495, 0.2351, 0.8971], ["Ta", 0.4985, 0.0233, 0.0087], ["Hf", 0.7379, 0.9, 0.3766], ["O", 0.3084, 0.8317, 0.4502], ["O", 0.8449, 0.1851, 0.0191], ["O", 0.2709, 0.354, 0.5559], ["O", 0.6313, 0.6884, 0.1001], ["O", 0.3263, 0.5957, 0.0832], ["O", 0.7405, 0.557, 0.8036], ["O", 0.7844, 0.0577, 0.7511], ["Hf", 0.5453, 0.5167, 0.757], ["O", 0.5596, 0.3407, 0.4835], ["O", 0.579, 0.466, 0.9504], ["Ta", 0.2356, 0.9014, 0.9756], ["O", 0.4477, 0.7152, 0.2724], ["O", 0.3388, 0.0383, 0.0443], ["O", 0.6409, 0.3615, 0.7113], ["O", 0.1929, 0.9954, 0.8369], ["Hf", 0.821, 0.2107, 0.8437], ["O", 0.9749, 0.9375, 0.7233], ["O", 0.6579, 0.9196, 0.9275], ["O", 0.8389, 0.5194, 0.5908], ["O", 0.3639, 0.5883, 0.7072], ["Ta", 0.5664, 0.168, 0.4556], ["O", 0.7636, 0.2106, 0.5523], ["O", 0.1346, 0.1982, 0.0641], ["O", 0.3005, 0.8282, 0.1419], ["Hf", 0.0809, 0.2789, 0.2157], ["O", 0.0421, 0.9679, 0.5101], ["O", 0.4321, 0.8299, 0.6619], ["Hf", 0.7626, 0.6907, 0.5801], ["O", 0.9011, 0.3071, 0.2467], ["O", 0.7092, 0.4883, 0.3691], ["Ta", 0.259, 0.2231, 0.4575], ["O", 0.9418, 0.5252, 0.2905], ["O", 0.8649, 0.0379, 0.3927], ["O", 0.0533, 0.6713, 0.1229], ["O", 0.1327, 0.1491, 0.3512], ["O", 0.609, 0.5725, 0.5883], ["O", 0.7403, 0.9872, 0.2048], ["Hf", 0.309, 0.4754, 0.2235], ["O", 0.8121, 0.8823, 0.5493], ["O", 0.2316, 0.4561, 0.8962], ["O", 0.2264, 0.1188, 0.5878], ["O", 0.6681, 0.7334, 0.4243], ["O", 0.9961, 0.5621, 0.8973], ["Hf", 0.4532, 0.7286, 0.0796], ["Hf", 0.0335, 0.0009, 0.3368], ["Hf", 0.9945, 0.0681, 0.0203], ["Ta", 0.8041, 0.4493, 0.2355], ["O", 0.4109, 0.8487, 0.9407], ["O", 0.6075, 0.0, 0.4297], ["Hf", 0.545, 0.5918, 0.3943], ["O", 0.8866, 0.3628, 0.7824], ["O", 0.2164, 0.3449, 0.3234], ["Hf", 0.1419, 0.5929, 0.9989], ["O", 0.586, 0.1379, 0.0998], ["Hf", 0.0153, 0.8107, 0.594], ["O", 0.9659, 0.1049, 0.1966], ["O", 0.3919, 0.6122, 0.4789], ["O", 0.5462, 0.6743, 0.8789], ["Hf", 0.2548, 0.4379, 0.7156], ["O", 0.5268, 0.1375, 0.6176], ["O", 0.0, 0.1722, 0.6331], ["Hf", 0.8274, 0.8772, 0.815], ["O", 0.1093, 0.9424, 0.0734], ["O", 0.3799, 0.346, 0.109], ["O", 0.0006, 0.1451, 0.8586], ["O", 0.8771, 0.939, 0.9825], ["O", 0.2093, 0.6167, 0.308], ["O", 0.193, 0.7478, 0.9234], ["Ta", 0.1262, 0.1197, 0.7329], ["O", 0.5447, 0.8959, 0.118], ["O", 0.9056, 0.7129, 0.7109], ["O", 0.1516, 0.4193, 0.1137], ["Hf", 0.5377, 0.8489, 0.802], ["Ta", 0.9339, 0.5199, 0.7482], ["Hf", 0.985, 0.6969, 0.2808], ["O", 0.4971, 0.0344, 0.8322], ["O", 0.6788, 0.2045, 0.3338], ["O", 0.4028, 0.1706, 0.3962], ["O", 0.9364, 0.7137, 0.465], ["O", 0.4221, 0.2258, 0.932], ["O", 0.6872, 0.7968, 0.7177], ["Ta", 0.7062, 0.596, 0.9644]]}, "structure_after_r2scan": {"lattice_angstrom": [[11.043, -0.019, 0.063], [-0.019, 11.237, 0.131], [0.063, 0.131, 11.173]], "sites_fractional": [["O", 0.8025, 0.7395, 0.9382], ["Hf", 0.7724, 0.1616, 0.1914], ["Hf", 0.5501, 0.3105, 0.0413], ["Hf", 0.7151, 0.3848, 0.5474], ["O", 0.2114, 0.2474, 0.7892], ["O", 0.8567, 0.8, 0.239], ["O", 0.1667, 0.7405, 0.64], ["Hf", 0.7419, 0.8513, 0.0819], ["Hf", 0.2587, 0.3041, 0.9745], ["Ta", 0.2933, 0.751, 0.3224], ["O", 0.4245, 0.3751, 0.7578], ["O", 0.4638, 0.4803, 0.2907], ["Hf", 0.8802, 0.0689, 0.5678], ["Ta", 0.3281, 0.7308, 0.6003], ["O", 0.8099, 0.5253, 0.0793], ["O", 0.6943, 0.3366, 0.1442], ["O", 0.1186, 0.8227, 0.3242], ["O", 0.0847, 0.4937, 0.6721], ["Hf", 0.5159, 0.2167, 0.7707], ["O", 0.6448, 0.2315, 0.8945], ["Ta", 0.4982, 0.023, 0.0143], ["Hf", 0.7398, 0.9033, 0.3743], ["O", 0.3073, 0.8422, 0.4608], ["O", 0.8429, 0.1771, 0.0119], ["O", 0.2667, 0.3392, 0.5537], ["O", 0.639, 0.6866, 0.0999], ["O", 0.3265, 0.5942, 0.0837], ["O", 0.7363, 0.5675, 0.7947], ["O", 0.7919, 0.0608, 0.7421], ["Hf", 0.5449, 0.5148, 0.7574], ["O", 0.5563, 0.3367, 0.487], ["O", 0.5839, 0.4646, 0.9463], ["Ta", 0.2295, 0.901, 0.0115], ["O", 0.4625, 0.7151, 0.2719], ["O", 0.3397, 0.0341, 0.0657], ["O", 0.6422, 0.3617, 0.7098], ["O", 0.1638, 0.0075, 0.8855], ["Hf", 0.8174, 0.2126, 0.8369], ["O", 0.9922, 0.9495, 0.7138], ["O", 0.6648, 0.9231, 0.9254], ["O", 0.8361, 0.5236, 0.5888], ["O", 0.3646, 0.5842, 0.698], ["Ta", 0.5635, 0.1666, 0.4549], ["O", 0.7736, 0.2182, 0.5437], ["O", 0.1366, 0.1994, 0.0591], ["O", 0.3014, 0.8177, 0.1594], ["Hf", 0.0785, 0.2734, 0.2129], ["O", 0.0407, 0.9714, 0.4904], ["O", 0.4247, 0.8373, 0.6751], ["Hf", 0.7612, 0.6943, 0.5823], ["O", 0.8989, 0.3055, 0.2473], ["O", 0.7037, 0.4867, 0.3658], ["Ta", 0.25, 0.2085, 0.458], ["O", 0.9388, 0.5205, 0.2959], ["O", 0.865, 0.0439, 0.379], ["O", 0.0453, 0.6622, 0.1215], ["O", 0.1346, 0.1355, 0.3399], ["O", 0.6014, 0.5737, 0.5845], ["O", 0.7411, 0.9849, 0.1993], ["Hf", 0.303, 0.4691, 0.2241], ["O", 0.8185, 0.8886, 0.5483], ["O", 0.2264, 0.4576, 0.8879], ["O", 0.2307, 0.102, 0.5941], ["O", 0.6714, 0.7354, 0.424], ["O", 0.9962, 0.5688, 0.8905], ["Hf", 0.456, 0.7264, 0.081], ["Hf", 0.0354, 0.989, 0.3109], ["Hf", 0.0024, 0.0698, 0.0109], ["Ta", 0.8032, 0.4474, 0.2329], ["O", 0.405, 0.8524, 0.9498], ["O", 0.6068, 0.9994, 0.4299], ["Hf", 0.5437, 0.5935, 0.3959], ["O", 0.8857, 0.37, 0.7851], ["O", 0.209, 0.337, 0.3243], ["Hf", 0.1407, 0.593, 0.9973], ["O", 0.5865, 0.1366, 0.1017], ["Hf", 0.0167, 0.818, 0.5801], ["O", 0.9643, 0.1101, 0.1863], ["O", 0.3783, 0.6344, 0.4671], ["O", 0.5435, 0.6778, 0.8863], ["Hf", 0.2518, 0.4302, 0.7077], ["O", 0.5346, 0.1331, 0.6203], ["O", 0.0121, 0.1768, 0.6226], ["Hf", 0.8336, 0.8816, 0.8063], ["O", 0.1027, 0.947, 0.1176], ["O", 0.3801, 0.3488, 0.1059], ["O", 0.9957, 0.1576, 0.8499], ["O", 0.8903, 0.9354, 0.9731], ["O", 0.2053, 0.6079, 0.3106], ["O", 0.1872, 0.758, 0.9396], ["Ta", 0.122, 0.1109, 0.7354], ["O", 0.5506, 0.8917, 0.117], ["O", 0.9077, 0.7229, 0.7074], ["O", 0.1481, 0.4184, 0.1104], ["Hf", 0.5377, 0.8526, 0.8088], ["Ta", 0.9347, 0.5242, 0.7432], ["Hf", 0.9946, 0.689, 0.2854], ["O", 0.492, 0.0348, 0.8378], ["O", 0.6723, 0.2053, 0.3293], ["O", 0.3983, 0.1654, 0.3967], ["O", 0.9319, 0.7113, 0.4672], ["O", 0.4188, 0.2206, 0.9352], ["O", 0.6848, 0.8045, 0.716], ["Ta", 0.7095, 0.599, 0.9614]]}, "run_times": ["r²SCAN and HSE06 on the channel's crystal in our DFT code (8 atoms): 227 s on 16 vCPUs (AMD EPYC).", "melt, quench and vibrations of the glass with PET-MAD, 6 runs (104 atoms): 1,465 to 3,469 s each on 4 vCPUs (AMD EPYC, Intel Xeon).", "r²SCAN relaxation of the glass in our DFT code, 6 runs (104 atoms): 164 to 480 s each on 16 vCPUs (AMD EPYC).", "levels of the glass in our DFT code, once with HSE06 and twice with dielectric-dependent PBE0, 6 runs (104 atoms): 425 to 805 s each on 16 vCPUs (AMD EPYC, Intel Xeon).", "melt and quench of the insulator on the channel with PET-MAD, 10 runs (230 atoms): 568 to 1,726 s each on 16 vCPUs (AMD EPYC, Intel Xeon).", "r²SCAN relaxation of the stack in our DFT code, 10 runs (230 atoms): 247 to 760 s each on 16 vCPUs (Intel Xeon)."]}